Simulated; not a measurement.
{"formula": "Zr2Nb2Pd", "space_group": "I4/mmm", "property": "electric field gradients and quadrupole couplings", "method": {"name": "r²SCAN", "program": "our DFT code", "known_error": "In our tests on 74 crystals, 83 quadrupole couplings of various elements lay typically 10% from the measured ones, and within 25% four times in five, though small ones can be far off."}, "notes": ["The gradients are for atoms at rest. Vzz is the tensor's principal value of largest size. A coupling is the size of eQVzz/h, for the isotope's tabulated quadrupole moment Q (Stone, IAEA, INDC(NDS)-0833, 2021).", "The gradient at Pd is what is left of large parts that cancel. In our repeats of gradients over 0.3 × 10²¹ V/m² that passed our other checks, our DFT code's and VASP's sizes differed by over a quarter at 3 of 36 sites of Pd and 12 of 55 of Pt."], "caution": "Some of these results are doubtful; see the notes after them.", "structure": {"cell": {"a": 3.364, "c": 16.833}, "sites": [["Zr", "4e", 0, 0, 0.4003], ["Nb", "4e", 0, 0, 0.2053], ["Pd", "2a", 0, 0, 0]], "relaxed_in": "r²SCAN", "starting_structure": "a guess, made by putting other elements into another crystal's structure, and relaxing or resizing it with learned potentials"}, "values": {"sites": {"Zr": {"Vzz_1e21_V_per_m2": 1.13, "asymmetry": 0.0, "isotope": "91Zr", "quadrupole_coupling_size_MHz": 4.79, "highest_NQR_line_MHz": 1.44}, "Nb": {"Vzz_1e21_V_per_m2": 6.6, "asymmetry": 0.0, "Vzz_axis": "along c", "isotope": "93Nb", "quadrupole_coupling_size_MHz": 51.1, "highest_NQR_line_MHz": 8.51}, "Pd": {"Vzz_1e21_V_per_m2": -8.64, "asymmetry": 0.0, "isotope": "105Pd", "quadrupole_coupling_size_MHz": 138, "highest_NQR_line_MHz": 41.4}}}, "ground_state": {"method": "r²SCAN", "program": "our DFT code", "energy_above_hull_meV_per_atom": 0, "magnetic_order": "none"}, "notes_on_the_results": {"notes": ["By Löwdin's projections, Nb's d orbitals hold 4.43 electrons, and dxy + dx²−y² − (dxz + dyz)/2 − dz² is +0.02, with z along the axis of Vzz. These counts move charge from anions to cations, so they compare only between sites with like neighbours, and to about 0.03 electron. A positive imbalance makes Vzz more positive, but uneven p orbitals, which aren't counted, often outweigh it.", "At Zr and Pd, a coarser mesh of k-points may change the gradient by up to a quarter, or by 0.04 × 10²¹ V/m² where it is small."]}, "run_times": {"this_property": ["Our DFT code, r²SCAN single point with electric field gradients (5 atoms, 4,608 k-points): 10 s on 16 vCPUs (AMD EPYC).", "Our DFT code, r²SCAN single point with electric field gradients (5 atoms, 2,048 k-points): 18 s on 4 vCPUs (AMD EPYC).", "Our DFT code, r²SCAN single point (5 atoms, 1,125 k-points): 12 s on 4 vCPUs (AMD EPYC).", "Together these used 4.7 vCPU-minutes."]}}